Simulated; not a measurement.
{"formula": "Fr3VOF5", "space_group": "I4mm", "property": "electric field gradients and quadrupole couplings", "method": {"name": "r²SCAN+U (U = 1 eV on V)", "program": "dft", "known_error": "In our tests on 74 crystals, none a known magnet or with a U, 83 quadrupole couplings lay typically 10% from the measured ones, but small ones can be far off, and in four salts with nearly degenerate d orbitals Fe's Mössbauer splittings were mostly 1.6 to 3 times too large."}, "notes": ["The gradients are for atoms at rest. Vzz is the tensor's principal value of largest size. A coupling is the size of eQVzz/h, for the isotope's tabulated quadrupole moment Q (Stone, IAEA, INDC(NDS)-0833, 2021). A site's number counts its element's sites in the structure's order.", "We haven't compared a gradient at Fr1 and Fr2 with measurement, so the known error doesn't cover it.", "The gradients are those of the magnetic state, whose order, uneven filling of the orbitals or slight distortion can give a site a gradient or an asymmetry that the structure's symmetry forbids. Where it makes a site's atoms differ, the largest is given. An NQR line leaves out the hyperfine field of that order, which would split it.", "The values leave out spin–orbit coupling.", "The remaining notes are on the crystal's structure and ground state.", "Nearly all the compounds of Fr from which the hull is built are copies of like elements' compounds, so a missing competing phase is likelier than usual.", "In our tests on five chlorides and bromides, the gap in r²SCAN with a U was up to 1.5 eV too narrow. We have tested no fluoride, whose gap may be several eV too narrow.", "r²SCAN+U can choose the wrong magnetic order, or give one to a crystal that really has none.", "A U can give moments to a compound with one d electron that really has none, as it does the metal SrVO₃, and VO₂, whose ions really pair."], "caution": "The crystal's structure or ground state is in some doubt; see the notes after the results.", "values": {"sites": {"Fr1": {"Vzz_1e21_V_per_m2": -1.91, "asymmetry": 0.0}, "Fr2": {"Vzz_1e21_V_per_m2": -3.38, "asymmetry": 0.04}, "V": {"Vzz_1e21_V_per_m2": 0.91, "asymmetry": 0.0, "Vzz_axis": "along c (towards a neighbouring O)", "isotope": "51V", "quadrupole_coupling_size_MHz": 1.14, "highest_NQR_line_MHz": 0.244}, "O": {"Vzz_1e21_V_per_m2": -2.5, "asymmetry": 0.0, "isotope": "17O", "quadrupole_coupling_size_MHz": 1.55, "highest_NQR_line_MHz": 0.464}, "F1": {"Vzz_1e21_V_per_m2": 3.23, "asymmetry": 0.0}, "F2": {"Vzz_1e21_V_per_m2": 6.4, "asymmetry": 0.05}}}, "structure": {"cell": {"a": 6.798, "c": 9.547}, "sites": [["Fr", "2a", 0, 0, 0], ["Fr", "4b", 0, 0.5, 0.2475], ["V", "2a", 0, 0, 0.4897], ["O", "2a", 0, 0, 0.3173], ["F", "2a", 0, 0, 0.7019], ["F", "8c", 0.2008, 0.2008, 0.513]], "relaxed_in": "r²SCAN+U (U = 1 eV on V)", "starting_structure": "a guess, made by putting other elements into another crystal's structure, with its cell estimated from like compounds, by learned potentials and a fit to DFT's volumes"}, "ground_state": {"method": "r²SCAN+U", "program": "dft", "energy_above_hull_meV_per_atom": 0, "magnetic_order": "ferromagnetic", "kind_of_order_is_decided_in_this_method": false}, "notes_on_the_results": {"notes": ["By Löwdin's projections, V's d orbitals hold 3.09 electrons, and dxy + dx²−y² − (dxz + dyz)/2 − dz² is +0.35, with z along the axis of Vzz. These counts move charge from anions to cations, so they compare only between sites with like neighbours, and to about 0.03 electron. A positive imbalance makes Vzz more positive, but uneven p orbitals, which aren't counted, often outweigh it.", "The remaining notes are on the crystal's structure and ground state.", "The magnetic order is undecided, since the lowest states are too close to rank with confidence.", "The gap depends on the order: in r²SCAN+U and on the same k-points, another state, with opposed spins and no net moment, has a gap that is 0.07 eV wider.", "The electrons with a U may settle in several states, and this is the lowest that a search found in this cell."]}, "run_times": {"this_property": ["r²SCAN+U single point with electric field gradients (10 atoms, 6×6×6 k-mesh, spin-polarised): 84 s on 4 vCPUs (Intel Xeon).", "r²SCAN+U single point (10 atoms, 6×6×6 k-mesh, spin-polarised): 87 s on 4 vCPUs (Intel Xeon).", "Together these used 11 vCPU-minutes."]}}